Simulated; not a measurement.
{"formula": "Mn3Zn", "space_group": "P4/mmm", "property": "orbital make-up of the electronic states", "method": {"name": "r²SCAN, with Löwdin's projections of the states", "program": "our DFT code", "known_error": "In our tests on 61 crystals, our DFT code and VASP agreed within 0.05 eV on a centre and 1 point on a share nine times in ten, but another choice of orbitals often changes a share by 10 to 60% of itself, and typically moves a centre by 0.1 eV, or by 0.3 for an early metal's d and 0.7 for a metal's p."}, "notes": ["Our DFT code projects the states on free atoms' orbitals, made orthogonal by Löwdin's method, and our own script averages over energy, so counts and shares are approximate.", "A shell's centre is the mean energy of the middle 80% of its filled states, over all its element's atoms, and its marks are the means around their 10% and 90% points. Its count includes its share of the bonds, so a formally empty shell has one too.", "In our tests against measurement (in arXiv:1505.05245 and arXiv:2007.11150), r²SCAN put the d states of Zn and Cd 1.6 to 3.2 eV too high.", "Energies are from the Fermi level, and states are counted down to −12 eV, or −17 for Zn 3d. A shell may have gaps between its marks, so its centre is a mean and needn't be a level. Weight in a distant band can pull a mark far out, and the centre too.", "Densities of states are of both spins, and are converged to about 5%, except beside narrow peaks and in dips. Those at the Fermi level are averaged over about 0.1 eV, so beside a steep edge they take in its tail.", "The rest of the states lies in shells that aren't named, such as most elements' outer s, or in no orbital, as between the atoms. Most metals' empty p shells aren't projected on, so their neighbours' counts and shares take in part of that weight.", "The remaining notes are on the crystal's structure and ground state.", "r²SCAN can give a metal moments that are too large, or that the real one lacks, and can choose the wrong order.", "r²SCAN's large moments on Mn made several metals' volumes over 5% too large in our tests."], "caution": "The crystal's structure or ground state is in some doubt; see the notes after the results.", "structure": {"cell": {"a": 3.094, "c": 6.058}, "sites": [["Mn", "1a", 0, 0, 0], ["Mn", "2h", 0.5, 0.5, 0.2509], ["Zn", "1b", 0, 0, 0.5]], "relaxed_in": "r²SCAN", "starting_structure": "a calculated one from the Alexandria database"}, "values": {"filled_shells": {"Mn 3d": {"electrons_per_atom": 5.6, "centre_eV": -3.47, "lower_mark_eV": -4.6, "upper_mark_eV": -1.5}, "Zn 3d": {"electrons_per_atom": 9.9, "centre_eV": -7.58, "lower_mark_eV": -7.8, "upper_mark_eV": -7.2}}, "states_at_the_fermi_level_per_eV_per_atom": 0.55, "mean_states_per_eV_per_atom_in_ranges_from_the_fermi_level": {"−1.5 to 0 eV": 0.52, "−0.3 to 0 eV": 0.52, "0 to 0.3 eV": 0.6, "0 to 1.5 eV": 1.11}, "shares_at_the_fermi_level_percent": {"Mn 3d": 69, "the rest": 31}, "states_at_the_fermi_level_per_eV_per_atom_of_its_element": {"Mn 3d": 0.5, "Zn 3d": 0.01}}, "ground_state": {"method": "r²SCAN", "program": "our DFT code", "energy_above_hull_meV_per_atom": 5, "magnetic_order": "ferrimagnetic"}, "notes_on_the_results": {"notes": ["Within 1.5 eV of the Fermi level the density of states, per eV and atom and averaged over about 0.1 eV, is highest (1.71) at +1.45 eV. Within 1.5 eV of the Fermi level it is lowest (0.49) at −0.70 eV.", "The remaining notes are on the crystal's structure and ground state.", "The crystal's relaxation moved far from the starting structure."]}, "run_times": {"this_property": ["Our DFT code, r²SCAN single point with density of states (4 atoms, 726 k-points, 4,851-point k-mesh for the density of states, spin-polarised): 37 s on 4 vCPUs (AMD EPYC)."]}}